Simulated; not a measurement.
{"formula": "Ag15Nb2V3S20", "space_group": "P-42m", "property": "refractive index and optical absorption", "method": {"name": "r²SCAN+rVV10 by independent particles, moved to HSE06's gap, without excitons, local fields, phonons or spin–orbit coupling", "program": "dft", "known_error": "In our tests on 54 crystals with direct gaps over 1.2 eV, it missed the refractive index measured below the gap by 3% on average, while Abbe numbers were about a quarter too high, and absorption near the edge was often only half the measured."}, "notes": ["The onsets share the error of HSE06's gap. In our tests on nine compounds of Cu with an early transition metal, HSE06 was usually too wide, by 0.3 eV on average, and in two such oxides of Ag it was within 0.25.", "The remaining notes are on the crystal's structure and ground state.", "r²SCAN+rVV10 puts Cu's and Ag's filled d levels too high, so such a compound's gap is typically 0.6 to 1.1 eV too narrow, and can close."], "caution": "Some of these results are doubtful; see the notes after them.", "values": {"refractive_index_at_long_wavelengths": 2.39, "electronic_permittivity": 5.71, "refractive_index_at_589_nm": 2.74, "refractive_index_at_589_nm_by_polarisation": {"across c": 2.75, "along c": 2.73}, "birefringence_at_long_wavelengths": 0.003, "birefringence_at_589_nm": 0.016, "abbe_number": null, "onset_of_direct_absorption_at_1_per_μm_eV": 2.16, "onset_above_band_gap_eV": 0.39, "onset_of_direct_absorption_at_10_per_μm_eV": 2.55, "direct_absorption_at_589_nm_per_μm": 0.13, "efficiency_of_an_ideal_solar_cell_0.5_μm_thick_by_direct_absorption_percent": 15.6}, "structure": {"cell": {"a": 5.951, "c": 29.722}, "sites": [["Ag", "1a", 0, 0, 0], ["Ag", "2f", 0.5, 0, 0.5], ["Ag", "2g", 0, 0, 0.2016], ["Ag", "2g", 0, 0, 0.4006], ["Ag", "4m", 0, 0.5, 0.1009], ["Ag", "4m", 0, 0.5, 0.3012], ["Nb", "2g", 0, 0, 0.101], ["V", "1c", 0, 0, 0.5], ["V", "2g", 0, 0, 0.3013], ["S", "4n", 0.2173, 0.2173, 0.2579], ["S", "4n", 0.2175, 0.2175, 0.4567], ["S", "4n", 0.2175, 0.2175, 0.6555], ["S", "4n", 0.2269, 0.2269, 0.0552], ["S", "4n", 0.2272, 0.2272, 0.8534]], "relaxed_in": "r²SCAN+rVV10", "starting_structure": "a guess, made by putting other elements into another crystal's structure, and relaxing or resizing it with learned potentials"}, "ground_state": {"method": "r²SCAN+rVV10", "program": "dft", "energy_above_hull_meV_per_atom": 51, "magnetic_order": "none"}, "notes_on_the_results": {"notes": ["Every transition is moved up by 0.88 eV, which makes the least direct gap 1.89 eV, as in HSE06. The band gap in HSE06 is 1.78 eV, and without phonons nothing is absorbed between the two. The calculated cell is nearly 5 copies of a smaller one, whose bands it folds together, so the least direct gap here may be an indirect gap of that smaller cell.", "The transition across r²SCAN+rVV10's least direct gap, at A in this cell's folded zone, is forbidden or nearly so: its Kane energy 2|p|²/m is under 0.01 eV. The first transition at that point whose mean Kane energy is 1 eV or more lies 0.95 eV higher.", "The polarisations' onsets lie close together: their spread, from where one reaches 1 per μm to where all do, is 0.01 eV.", "Up to 9 eV, the mean ε₂, smoothed by 0.1 eV, has peaks of 4.2 at 3.4 eV, 6.7 at 4.4 eV, 6.7 at 5.3 eV and 5.2 at 8.1 eV.", "Light of 589 nm lies above the direct gap, so the index there is the real part of a complex one, which we haven't tested and which can change fast with the wavelength. The mean index rises by 0.3092 from 656 to 486 nm, for an Abbe number of 5.7, which doesn't count, since the crystal absorbs at or near those wavelengths.", "Sunlight (AM1.5G) offers 20.2 mA/cm² above the band gap of 1.78 eV, of which a film 500 nm thick on a mirror, with no reflection at its front, absorbs 11.6 by direct transitions. With only the radiative loss of a perfect absorber with that gap, a film's efficiency would be 15.6%."]}, "run_times": {"this_property": ["HSE06 single point with band energies (40 atoms, 9 k-points, bands at 5 k-points): 43 s on 32 vCPUs (Intel Xeon).", "r²SCAN+rVV10 single point with independent-particle optics (40 atoms, 36 k-points, 448 bands, k·p interpolation between the k-points): 4.3 min on 16 vCPUs (Intel Xeon).", "r²SCAN+rVV10 single point with independent-particle optics (40 atoms, 36 k-points, 1 k-point for the optics, 85 empty bands): 2.3 min on 16 vCPUs (Intel Xeon).", "Together these used 2.1 vCPU-hours."]}}